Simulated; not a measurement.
{"formula": "SrLaSn6", "space_group": "P4/mmm", "property": "optical response and colour of a metal", "method": {"name": "r²SCAN", "program": "dft", "known_error": "In our tests on 21 metals, its reflectance near 633 nm missed the measured one by 4 percentage points in the median, but by 19 to 28 in copper, TiN and AuAl₂, and in an earlier test by 38 in VN."}, "notes": ["The spectrum is that of independent particles, without local fields or spin–orbit coupling. The free electrons' damping isn't calculated, but taken as 0.1 eV. The transitions between bands are smeared by 0.1 eV, and their lifetimes, which would smooth peaks and dips, are left out.", "A reflectance is a flat surface's at normal incidence, and the colour is that of its mirror reflection in daylight. They and ε are means over polarisations. The film is free-standing and has that mean ε, and the sunlight is AM1.5G. The sphere is far smaller than the wavelength, and a value for a range is a mean over photon energy.", "r²SCAN misplaces the f levels of La, so the transitions from or to them are unreliable.", "The lowest plasmon is taken as the first energy at which ε₁ rises through zero with an ε₂ under 2, or under 5 if that zero is sharp. The strongest peak of energy loss can lie far higher. Over 8 eV ε₁ often grazes zero, so the plasmon can be many eV wide, and another zero could have counted. Its energy hasn't been tested against measurement.", "The remaining notes are on the crystal's structure and ground state.", "r²SCAN puts grey tin, the reference for Sn, about 0.1 eV per atom too far below white tin, the metal (against the real difference in Mehl et al., arXiv:2010.07168). So a metal's formation energy can be about 0.1 eV too high for each Sn atom, as our fit to measured intermetallics also finds, with a wide scatter. That changes its energy above the hull only where elemental Sn is a competing phase."], "structure": {"cell": {"a": 4.804, "c": 9.7}, "sites": [["Sr", "1a", 0, 0, 0], ["La", "1b", 0, 0, 0.5], ["Sn", "1c", 0.5, 0.5, 0], ["Sn", "1d", 0.5, 0.5, 0.5], ["Sn", "4i", 0, 0.5, 0.2507]], "relaxed_in": "r²SCAN", "starting_structure": "a calculated one from the Alexandria database"}, "values": {"unscreened_plasma_energy_of_free_electrons_eV": 6.07, "least_unscreened_plasma_energy_over_polarisations_eV": 5.9, "polarisation_of_plasmon_and_onset": "none, as they are those of the mean ε", "lowest_plasmon_eV": 13.18, "interband_onset_eV": null, "reflectance_percent": {"450 nm": 71, "550 nm": 77, "633 nm": 79, "650 nm": 79}, "permittivity_at_633_nm": {"ε1": -25, "ε2": 20}, "interband_ε2": {"0.5 eV": 83, "0.75 eV": 77, "1 eV": 70, "1.25 eV": 49, "1.5 eV": 38, "2 eV": 19, "3 eV": 8.9, "5 eV": 5.5}, "plasmonic_quality_−ε1/ε2_at_633_nm": 1.2, "colour_CIELAB": {"L*": 90, "a*": 0, "b*": 5, "C*": 5}, "sunlight_absorbed_by_an_opaque_piece_percent": 22, "daylight_through_a_10_nm_film_percent": 21, "width_of_hyperbolic_range_eV": 0.0, "absorption_of_a_small_sphere_in_water_um2_per_um3": {"400 to 700 nm": 13, "700 to 1350 nm": 2.2}, "mean_interband_ε2_from_800_to_2500_nm": 63}, "ground_state": {"method": "r²SCAN", "program": "dft", "energy_above_hull_meV_per_atom": 39, "magnetic_order": "none"}, "notes_on_the_results": {"notes": ["The free electrons' plasma energy is 6.07 eV (5.9 across c and 6.4 along c). With the transitions between bands, the lowest plasmon lies at 13.18 eV, where the mean ε₁ rises through zero and ε₂, with the free electrons' part, is 0.22.", "The mean ε₂ of the transitions between bands is already over 1 at 0.3 eV, the lowest energy that is looked at, so no onset is given. A clear window, in which it stays under 1 just above the plasmon, is looked for only where the plasmon lies under 5 eV.", "The absorption of a small sphere of it in water has no strong, clear peak between 0.5 and 5 eV, but rises to 97 μm² per μm³ by 5 eV. The sphere's plasmon needs ε₁ near −3.5 and a small ε₂."]}, "run_times": {"this_property": ["r²SCAN single point with independent-particle optics (8 atoms, 294 k-points, 147-point k-mesh for the optics, 133 bands, k·p interpolation between the k-points): 76 s on 4 vCPUs (AMD EPYC)."]}}